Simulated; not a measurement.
{"formula": "Hf2VTe6", "space_group": "C2/m", "property": "magnetic ground state among collinear orders", "method": {"name": "r²SCAN+rVV10", "program": "dft", "known_error": "On metals of V to Ni other than oxides and halides in our tests, it told rightly whether a magnet has a net moment or is an antiferromagnet in 82 of 96, made strong magnets' net moments 14% too large on average, and gave moments to 13 of 22 that have no magnetic order. Its competing phases and elements may have used any of our builds. Put on one zero, their energies agreed within 0.13 meV per atom in nine of ten, but about one magnetic run in fifty ended in another state."}, "notes": ["The moments are spins alone, and a site's is that within a sphere whose radius is about 0.4 of its atom's shortest bond.", "A label such as Te3 counts that element's sites, in the structure's order.", "The values with spin–orbit coupling rest on a further run, with no atom moved and the spins started along c. All the others leave it out.", "Plain r²SCAN's moments in the antiferromagnetic metals that we tested were about right where the measured ones are large, but 1 to 2 μB too high where those are about 2 μB or less. Plain r²SCAN also gives moments, small or large, to many metals that have no magnetic order."], "caution": "Some of these results are doubtful; see the notes after them.", "values": {"magnetic_order": "antiferromagnetic", "kind_of_order_is_decided_in_this_method": false, "net_moment_μB_per_formula_unit": 0.0, "site_moments_μB": {"V": [1.81, -1.81], "Te3": [0.09, -0.09]}, "with_spin_orbit": {"sizes_of_spin_moments_μB": {"V": 1.86}}, "without_it_on_the_same_k_points": {"sizes_of_spin_moments_μB": {"V": 1.8}}, "list_of_orders": [{"order": "the ground state's order (spins opposed in none of the V–V pairs at 3.86 Å, all at 8.28 Å and all at 9.08 Å)", "energy_meV_per_magnetic_atom": -1.3}, {"order": "parallel spins", "energy_meV_per_magnetic_atom": 0}, {"order": "spins opposed in none of the V–V pairs at 3.86 Å, none at 8.28 Å and all at 9.08 Å", "energy_meV_per_magnetic_atom": 5.7}, {"order": "spins opposed in none of the V–V pairs at 3.86 Å, all at 8.28 Å and none at 9.08 Å", "energy_meV_per_magnetic_atom": 8.5}, {"order": "spins opposed in all of the V–V pairs at 3.86 Å, none at 8.28 Å and half at 9.08 Å", "energy_meV_per_magnetic_atom": 49}]}, "structure": {"cell": {"a": 17.776, "b": 3.856, "c": 8.274, "beta": 108.35}, "sites": [["Hf", "4i", 0.3368, 0, 0.6742], ["V", "2a", 0, 0, 0], ["Te", "4i", 0.1651, 0, 0.0747], ["Te", "4i", 0.1648, 0, 0.5845], ["Te", "4i", 0.496, 0, 0.2382]], "relaxed_in": "r²SCAN+rVV10", "starting_structure": "a calculated one from the Alexandria database"}, "ground_state": {"method": "r²SCAN+rVV10", "program": "dft", "energy_above_hull_meV_per_atom": 58}, "notes_on_the_results": {"notes": ["By their coarse meshes of k-points, the list's energies can be several meV off.", "The magnetic order is undecided, since the lowest states are too close to rank with confidence. One of them has a net moment of 1.7 μB per formula unit, and the values are for another. Spins are parallel out to 7.71 Å, and opposed in all of the V–V pairs at 8.27 Å and in all at 9.09 Å.", "This is the lowest state found from 12 collinear starts. The list's distances and energies, per V, are from rougher runs with fewer k-points, on the structure relaxed from parallel spins. With the two compared states relaxed and with the full k-points, this state lies 0.6 meV per V below parallel spins. The list leaves out further states, from +35 up."]}}